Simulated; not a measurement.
{"formula": "TaIr2Ge2", "space_group": "Pnnm", "property": "orbital make-up of the electronic states", "method": {"name": "r²SCAN, with Löwdin's projections of the states", "program": "our DFT code", "known_error": "In our tests on 61 crystals, our DFT code and VASP agreed within 0.05 eV on a centre and 1 point on a share nine times in ten, but another choice of orbitals often changes a share by 10 to 60% of itself, and typically moves a centre by 0.1 eV, or by 0.3 for an early metal's d and 0.7 for a metal's p."}, "notes": ["Our DFT code projects the states on free atoms' orbitals, made orthogonal by Löwdin's method, and our own script averages over energy, so counts and shares are approximate.", "A shell's centre is the mean energy of the middle 80% of its filled states, over all its element's atoms, and its marks are the means around their 10% and 90% points. Its count includes its share of the bonds, so a formally empty shell has one too.", "Energies are from the Fermi level, and states are counted down to −12 eV, or −17 for Ta 5d, Ge 4s and Ge 4p. A shell may have gaps between its marks, so its centre is a mean and needn't be a level. Weight in a distant band can pull a mark far out, and the centre too.", "Densities of states are of both spins, and are converged to about 5%, except beside narrow peaks and in dips. Those at the Fermi level are averaged over about 0.1 eV, so beside a steep edge they take in its tail.", "The rest of the states lies in shells that aren't named, such as most elements' outer s, or in no orbital, as between the atoms. Most metals' empty p shells aren't projected on, so their neighbours' counts and shares take in part of that weight.", "These states are calculated without spin–orbit coupling, which would split Ir 5d and Ta 5d."], "values": {"filled_shells": {"Ta 5d": {"electrons_per_atom": 4.0, "centre_eV": -3.3, "lower_mark_eV": -7.0, "upper_mark_eV": -0.6}, "Ir 5d": {"electrons_per_atom": 7.9, "centre_eV": -3.99, "lower_mark_eV": -6.5, "upper_mark_eV": -1.9}, "Ge 4s": {"electrons_per_atom": 1.4, "centre_eV": -9.75, "lower_mark_eV": -12.3, "upper_mark_eV": -3.8}, "Ge 4p": {"electrons_per_atom": 2.7, "centre_eV": -4.7, "lower_mark_eV": -8.9, "upper_mark_eV": -1.6}}, "states_at_the_fermi_level_per_eV_per_atom": 0.4, "mean_states_per_eV_per_atom_in_ranges_from_the_fermi_level": {"−1.5 to 0 eV": 0.31, "−0.3 to 0 eV": 0.23, "0 to 0.3 eV": 0.31, "0 to 1.5 eV": 0.5}, "shares_at_the_fermi_level_percent": {"Ta 5d": 45, "Ir 5d": 37, "Ge 4p": 12, "Ge 4s": 2, "the rest": 4}, "states_at_the_fermi_level_per_eV_per_atom_of_its_element": {"Ta 5d": 0.91, "Ir 5d": 0.38, "Ge 4s": 0.018, "Ge 4p": 0.12}}, "structure": {"cell": {"a": 8.516, "b": 12.573, "c": 2.928}, "sites": [["Ta", "4g", 0.1088, 0.1303, 0], ["Ir", "4g", 0.3558, 0.4434, 0], ["Ir", "4g", 0.4184, 0.2212, 0], ["Ge", "4g", 0.1154, 0.56, 0], ["Ge", "4g", 0.2911, 0.816, 0]], "relaxed_in": "r²SCAN", "starting_structure": "a calculated one from the Open Quantum Materials Database"}, "ground_state": {"method": "r²SCAN", "program": "our DFT code", "energy_above_hull_meV_per_atom": 73, "magnetic_order": "none"}, "notes_on_the_results": {"notes": ["Within 1.5 eV of the Fermi level the density of states, per eV and atom and averaged over about 0.1 eV, is highest (0.67) at +1.15 eV. Within 1.5 eV of the Fermi level it is lowest (0.16) at −0.25 eV."]}, "run_times": {"this_property": ["Our DFT code, r²SCAN single point with density of states (20 atoms, 144 k-points, 1,056-point k-mesh for the density of states): 90 s on 16 vCPUs (AMD EPYC)."]}}